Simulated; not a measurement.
{"property": "the formation energy and dipole of a step, from a vicinal face", "crystal": "bcc Ta", "terrace": "(110)", "step": "the step along [001]", "vicinal_face": "(320)", "PBEsol_sizes_ang": {"terraces' width": 11.61, "step's period": 3.28, "step's height": 2.32}, "series": ["The step along [001] on Ta(110), by the terraces' width", "The step along [001] between (110) terraces, on the (320) faces of bcc crystals, by the crystal"], "method": "Plane-wave PAW DFT in VASP 6.6.1, in r²SCAN+rVV10, PBEsol, RPBE and LDA, with the dataset Ta_pv (made for PBE), a cutoff of 400 eV and 0.3 eV of first-order Methfessel–Paxton smearing, from which the energies are extrapolated to none. In rVV10, b is 11.95. PBEsol relaxed the atoms, keeping their symmetry, until no force passed 0.008 eV/Å, with rough real-space projectors and 20 k-points in the whole zone. Each method's energy is a single point on that structure, stretched to the method's own bulk lattice, on 100 k-points in PBEsol and as dense a mesh in the others. Each slab's energy includes a small correction for the truncation of its Ewald sum. The runs have no spin. There is no spin–orbit, zero-point or thermal term. No reconstruction was tried, though some real faces and edges have one.", "definitions": "A vicinal face is a regular staircase of terraces and steps, each one layer high. The step's energy is the face's energy less that of its terraces, for each period or length of step, so it includes the steps' interaction at this spacing. The terraces' part is read from a straight line through the energies of relaxed flat slabs of 3 to 11 layers, whose single points have 1392 k-points, at as many Ta atoms for the area projected on the terrace. That fit, and the mean that gives the terrace's work function, weight the thicker slabs more. The dipole is the fall in the work function from the flat terrace's, times the face's area for each period of step and the vacuum's permittivity, and is positive with its positive end outward. Each slab was cut from the bulk crystal with a centre of inversion, so that its two faces are alike, and no atom is held. Lengths are in Å, and atoms are listed from the outermost in. Neighbours are those within 3.41 Å as cut. An atom's move and the mean change in its distances to them are from the slab as cut. Its d centre is the mean energy of its filled d states, relative to the Fermi level.", "known_errors": "This method missed our check against 13 measured step energies, some of which are free energies at high temperature. r²SCAN+rVV10's median error was 17% (PBEsol 11%, LDA 14%, RPBE 41%), within our mark of 20%, but only 61% of clearly different pairs came in the right order, where we asked for 80%. Its eight values on Cu, Ag, Pt and Pb were all within 20%, and two on TiN(100) within 31%. On Nb(110) it was five times the measured value, whose surface probably held oxygen. Its dipoles were 28% under the measured one on Cu(111), and 76% under on Pt(111). In PBEsol tests, steps' energies on Cu(111), Cu(100), Ru(0001), Mo(110) and Ir(111) stayed within ±1.5% in slabs 16 to 24 Å thick. Al's were up to 17% higher at 18 Å than at 24 Å with a denser k-mesh and wider smearing, and their dipoles were up to 3.5 times as large, or of the other sign. From 24 to 36 Å, four of Al's then stayed within ±3%, though their dipoles still moved by 10 to 28%. One on Ir(110) varied by ±9% from 18 to 30 Å, one on Pb(100) by ±10% from 18 to 24 Å, and one on Pb(111) by ±13% from 18 to 36 Å. On wide terraces of Cu and Ag, a k-mesh 1.7 times as dense each way moved them by 1 to 3%. Relaxing in each method moved those on Cu, Ru, Mo and TiN(100) by at most 0.5%. None of 13 steps found a lower structure when shaken in a cell twice as long.", "step_energy_meV_per_period": {"r²SCAN+rVV10": 461, "PBEsol": 482, "RPBE": 387, "LDA": 510}, "step_energy_meV_per_ang": {"r²SCAN+rVV10": 139.5, "PBEsol": 146.8, "RPBE": 116.0, "LDA": 156.3}, "agreement": "The methods agree on its sign, and their range is 27% of their mean.", "changes_in_PBEsol's_energy_per_period_in_numerical_checks": {"a slab about 13 Å thick in place of 18": "+13 meV (3%)", "a k-mesh about 1.25 times as coarse each way": "+4 meV (1%)", "the two flat slabs of the nearest thicknesses in place of the line through all": "+12 meV (2%)"}, "trial_with_spin": "In r²SCAN+rVV10, on the relaxation's k-mesh and begun with 1 μB on each transition-metal atom, the thinner slab kept no moment over 0.05 μB.", "vicinal_face's_surface_energy_J_per_m2": {"r²SCAN+rVV10": 2.944, "PBEsol": 2.74, "RPBE": 2.334, "LDA": 2.809}, "vicinal_face's_work_function_eV": {"r²SCAN+rVV10": 4.47, "PBEsol": 4.41, "RPBE": 4.19, "LDA": 4.57}, "step_dipole_debye_per_period": {"r²SCAN+rVV10": 0.504, "PBEsol": 0.45, "RPBE": 0.465, "LDA": 0.422}, "change_in_PBEsol's_dipole_on_the_thinner_slab": "+0.004 debye (1%)", "in_PBEsol": {"missing_neighbours_per_period_beyond_the_terraces'": 2.0, "estimate_from_the_terrace's_energy_and_square_roots_of_neighbour_counts_meV_per_period": 671, "fall_in_the_step's_energy_by_relaxation_meV_per_period": 256, "slab": {"face": "(320)", "atoms": {"Ta": 39}, "thickness_in_the_terrace's_layers": 7.8, "cell_ang": [[3.282, 0.0, 0.0], [0.0, 11.835, 0.0], [0.0, 0.0, 29.3]], "upper_face's_atoms_that_lack_neighbours": ["Ta at 1.64 7.65 23.02; 8 neighbours; moved by +0.00 -0.09 -0.28; bonds -3.4%; d centre -1.55 eV", "Ta at 0.00 5.47 22.72; 10 neighbours; moved by +0.00 +0.01 -0.12; bonds -1.6%; d centre -1.64 eV", "Ta at 1.64 3.21 22.28; 10 neighbours; moved by +0.00 +0.03 -0.11; bonds -1.3%; d centre -1.55 eV", "Ta at 0.00 0.97 21.89; 10 neighbours; moved by +0.00 +0.06 -0.04; bonds -1.3%; d centre -1.54 eV", "Ta at 1.64 10.55 21.51; 11 neighbours; moved by +0.00 +0.09 +0.03; bonds -0.1%; d centre -1.56 eV", "Ta at 0.00 8.22 21.00; 13 neighbours; moved by +0.00 +0.02 -0.03; bonds -0.8%; d centre -1.84 eV"]}}, "terrace's_surface_energy_J_per_m2": {"r²SCAN+rVV10": 2.811, "PBEsol": 2.591, "RPBE": 2.223, "LDA": 2.647}, "terrace's_work_function_eV": {"r²SCAN+rVV10": 4.96, "PBEsol": 4.85, "RPBE": 4.62, "LDA": 4.99}, "bulk_lattices_ang": {"r²SCAN+rVV10": {"a": 3.303}, "PBEsol": {"a": 3.282}, "RPBE": {"a": 3.339}, "LDA": {"a": 3.259}}, "run_times": ["r²SCAN+rVV10 fit of a bulk lattice, in VASP (1 atoms): 131 s on 16 vCPUs (AMD EPYC).", "PBEsol fit of a bulk lattice, in VASP (1 atoms): 31 s on 16 vCPUs (AMD EPYC).", "RPBE fit of a bulk lattice, in VASP (1 atoms): 37 s on 16 vCPUs (AMD EPYC).", "LDA fit of a bulk lattice, in VASP (1 atoms): 33 s on 16 vCPUs (AMD EPYC).", "PBEsol relaxation of a slab, in VASP (39 atoms): 972 s on 32 vCPUs (AMD EPYC).", "r²SCAN+rVV10 single point of a slab, in VASP (39 atoms): 2,762 s on 32 vCPUs (Intel Xeon).", "PBEsol relaxation of a slab, in VASP, 10 runs (3 to 28 atoms): 57 to 1,126 s each on 16 vCPUs (AMD EPYC, Intel Xeon).", "r²SCAN+rVV10 single point of a slab, in VASP, 10 runs (3 to 28 atoms): 293 to 3,270 s each on 16 vCPUs (AMD EPYC).", "PBEsol single point of a slab, in VASP, 2 runs (39 atoms): 928 to 1,148 s each on 32 vCPUs (AMD EPYC).", "PBEsol single point of a slab, in VASP, 10 runs (3 to 28 atoms): 73 to 1,228 s each on 16 vCPUs (AMD EPYC, Intel Xeon).", "RPBE single point of a slab, in VASP (39 atoms): 1,383 s on 32 vCPUs (AMD EPYC).", "RPBE single point of a slab, in VASP, 9 runs (3 to 11 atoms): 98 to 1,059 s each on 16 vCPUs (AMD EPYC, Intel Xeon).", "LDA single point of a slab, in VASP (39 atoms): 2,364 s on 32 vCPUs (Intel Xeon).", "LDA single point of a slab, in VASP, 9 runs (3 to 11 atoms): 97 to 826 s each on 16 vCPUs (AMD EPYC)."]}